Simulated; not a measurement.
{"formula": "Ag0.254Pt0.746", "space_group": "Fm-3m", "property": "random alloy", "of": {"alloy": "Ag1-xPtx", "x": 0.746}, "method": {"name": "r²SCAN on a special quasirandom cell of 63 atoms, at 0 K and without the entropy of mixing", "program": "The DFT code, and icet 4.0 for the arrangement", "known_error": "In our tests on six alloys of two metals, the mixing energy missed the measured or fitted one by 17 meV per atom on average, and by 48 in Cu–Au."}, "notes": ["Neither end member was found to have moments, and the cell was calculated without spin.", "The distances are means over each shared site's 12 nearest atoms.", "The formation energy is relative to fcc Pt and fcc Ag.", "Our list of phases has no other structure of this formula, so none was compared."], "values": {"mixing_energy_meV_per_atom": 7.5, "interaction_parameter_eV_per_shared_site": 0.04, "formation_energy_eV_per_atom": 0.009, "density_g_per_cm3": 18.33, "volume_Å3_per_atom": 15.67, "volume_above_vegards_law_percent": -0.7, "mean_nearest_neighbour_distances_Å": {"Ag–Ag": 2.79, "Ag–Pt": 2.83, "Pt–Pt": 2.8}}, "structure": {"cell": {"a": 3.972}, "sites": [[{"Ag": 0.254, "Pt": 0.746}, "4a", 0, 0, 0]], "relaxed_in": "r²SCAN", "starting_structure": "one between the relaxed Ag and Pt, both begun in the structure of Ag, which is a measured one from the Crystallography Open Database"}, "ground_state": {"method": "r²SCAN", "program": "dft", "energy_above_hull_meV_per_atom": 51}, "notes_on_the_results": {"notes": ["Among measured and predicted phases the hull is of PtAg (R-3m) and Pt in its lowest form, and lies 43 meV per atom below the end members in this structure, from which the mixing energy is taken.", "The mixing energy takes the end members on their usual meshes, and would be 8.2 meV per atom with them on the cell's own k-points. In our tests on small cells of metals, the k-points left errors of up to 4 meV per atom in the mixing energy.", "The structure is the supercell's average, in Ag's symmetry, and the atoms lie up to 0.11 Å from its sites. A learned potential took the relaxation's first steps, and DFT finished it."]}, "run_times": {"this_property": ["r²SCAN single point, 11 runs: from 1 s (1 atom, 8×8×8 k-mesh, spin-polarised) to 33 s (1 atom, 7,560 k-points) on 4 vCPUs, summing to 85 s.", "r²SCAN single point (63 atoms, 120 k-points): 28 min on 16 vCPUs (AMD EPYC).", "r²SCAN relaxation, 4 runs (1 atom): from 6 s (17×17×17 k-mesh, 4 steps) to 9 s (24×24×24 k-mesh, 4 steps) on 4 vCPUs, summing to 27 s.", "r²SCAN relaxation (63 atoms, 48 k-points, 6 steps): 64 min on 16 vCPUs (AMD EPYC).", "r²SCAN single point with band energies, 2 runs (1 atom, 14×14×14 k-mesh, bands at 376 k-points): 2 s each on 4 vCPUs (Intel Xeon).", "The learned potential PET-MAD, first guess at the structure, which DFT may not use (1 atom): 12 s on 4 vCPUs (AMD EPYC).", "The learned potential PET-MAD, relaxations of the shaken end members, with the choice of their supercell (63 atoms): 59 s on 4 vCPUs (AMD EPYC).", "icet and the learned potential PET-MAD, search for a special quasirandom structure, and its relaxation to start DFT from (63 atoms): 48 s on 4 vCPUs (AMD EPYC).", "Together these used 25 vCPU-hours.", "Its runs, timed or not, include those on its pure end members."]}}